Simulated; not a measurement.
{"formula": "La3AuAl3", "space_group": "C2/m", "property": "electric field gradients and quadrupole couplings", "method": {"name": "r²SCAN", "program": "dft", "known_error": "These runs use's own PAW data, which differ from the ground state's."}, "notes": ["The gradients are for atoms at rest. Vzz is the tensor's principal value of largest size. A coupling is the size of eQVzz/h, for the isotope's tabulated quadrupole moment Q (Stone, IAEA, INDC(NDS)-0833, 2021). A site's number counts its element's sites in the structure's order.", "Spin–orbit coupling is left out, which can move the gradients at and beside Au. In our tests it moved some heavy elements' by next to nothing, and Bi's in Bi₂Se₃ by over half."], "caution": "Some of these results are doubtful; see the notes after them.", "values": {"sites": {"La1": {"Vzz_1e21_V_per_m2": 7.85, "asymmetry": 0.05, "isotope": "139La", "quadrupole_coupling_size_MHz": 39.1, "highest_NQR_line_MHz": 8.37}, "La2": {"Vzz_1e21_V_per_m2": 5.41, "asymmetry": 0.63, "isotope": "139La", "quadrupole_coupling_size_MHz": 27.0, "highest_NQR_line_MHz": 5.54}, "La3": {"Vzz_1e21_V_per_m2": -5.53, "asymmetry": 0.81, "isotope": "139La", "quadrupole_coupling_size_MHz": 27.5, "highest_NQR_line_MHz": 5.48}, "Au": {"Vzz_1e21_V_per_m2": 16.5, "asymmetry": 0.28, "Vzz_axis": "towards a neighbouring Al", "isotope": "197Au", "quadrupole_coupling_size_MHz": 218, "highest_NQR_line_MHz": 111}, "Al1": {"Vzz_1e21_V_per_m2": 1.2, "asymmetry": 0.57, "isotope": "27Al", "quadrupole_coupling_size_MHz": 4.27, "highest_NQR_line_MHz": 1.21}, "Al2": {"Vzz_1e21_V_per_m2": -0.39, "asymmetry": 0.47, "isotope": "27Al", "quadrupole_coupling_size_MHz": 1.39, "highest_NQR_line_MHz": 0.401}, "Al3": {"Vzz_1e21_V_per_m2": -0.78, "asymmetry": 0.58, "isotope": "27Al", "quadrupole_coupling_size_MHz": 2.78, "highest_NQR_line_MHz": 0.787}}}, "structure": {"cell": {"a": 11.209, "b": 4.71, "c": 15.424, "beta": 112.26}, "sites": [["La", "4i", 0.039, 0, 0.3805], ["La", "4i", 0.1043, 0, 0.9237], ["La", "4i", 0.2494, 0, 0.2341], ["Au", "4i", 0.2453, 0, 0.6047], ["Al", "4i", 0.3656, 0, 0.4642], ["Al", "4i", 0.3975, 0, 0.9213], ["Al", "4i", 0.4536, 0, 0.7678]], "relaxed_in": "r²SCAN", "starting_structure": "a guess, made by putting other elements into a known structure and scaling its cell"}, "ground_state": {"method": "r²SCAN", "program": "dft", "energy_above_hull_meV_per_atom": 60, "magnetic_order": "none"}, "notes_on_the_results": {"notes": ["By Löwdin's projections in the DFT code, Au's d orbitals hold 9.54 electrons, and dxy + dx²−y² − (dxz + dyz)/2 − dz² is −0.03, with z along the axis of Vzz. These counts move charge from anions to cations, so they compare only between sites with like neighbours, and to about 0.03 electron. A positive imbalance makes Vzz more positive, but uneven p orbitals, which aren't counted, often outweigh it.", "The gradient at Au is less sure than the known error says. Those of linear gold(I) were 11 to 38% too small, and those of square-planar gold(III) up to 1.9 mm/s off, most of all where the measured one is near zero.", "At La1, La2, La3, Al1, Al2 and Al3, a coarser mesh of k-points may change the gradient by up to a quarter, or by 0.04 × 10²¹ V/m² where it is small.", "Where the asymmetry is near 1, Vzz's sign and axis say little."]}, "run_times": {"this_property": ["r²SCAN single point with electric field gradients (14 atoms, 540 k-points): 4.3 min on 4 vCPUs (Intel Xeon).", "r²SCAN single point with electric field gradients on a coarser k-mesh as a check (14 atoms, 288 k-points): 2.5 min on 4 vCPUs (Intel Xeon).", "r²SCAN single point (14 atoms, 288 k-points): 25 s on 16 vCPUs (AMD EPYC).", "Together these used 34 vCPU-minutes."]}}